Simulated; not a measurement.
{"molecule": "HfMe(NMe2)", "what": "The cross section and rate for the ionisation of (dimethylamido)(methyl)hafnium by electrons, with its polarisability, in the gas", "formula": "C3H9HfN", "ligands": {"Me": "methyl", "NMe2": "dimethylamido"}, "about": "Each species is calculated as one molecule in vacuum, in its lowest form found. Molecules are chosen to fill series, and some have never been made.", "series": ["The ions of MMe(NMe2), in the gas", "The ions of Hf(NMe2)X, in the gas", "The ions of HfMeX, in the gas", "The ions of HfMe₂₋ₙ(NMe2)ₙ, in the gas", "The ions of HfMe(NMe2)ₙ, in the gas"], "method": {"structure": "The lowest form found of the neutral, a singlet, from starts that the learned potential OrbMol-v2 proposed. It was relaxed in ωB97X-D3(BJ), in PySCF.", "cross_section": "The binary-encounter-Bethe (BEB) model of Kim and Rudd (Phys. Rev. A 50, 3954), a formula with no fitted constant, on the binding and kinetic energies of Hartree–Fock orbitals from PySCF 2.15.1. Those are in def2-TZVP. The level with the largest share (100%) of the orbital that ωB97X-D3(BJ)'s ion lacks is moved to ωB97M-V's vertical ionisation energy, as is any that lies above that, and the others keep Hartree–Fock's energies, which are often too deep. The rates depend strongly on those levels, so they're rougher than the peak. It's the total over all the ions that a collision gives, but leaves out excitation followed by autoionisation. Orbitals of like energies are listed together. Atoms beyond Ne have that basis uncontracted, and SBKJC core potentials, after Huo and Kim (Chem. Phys. Lett. 319, 576). Ionisation from those cores is left out.", "on_G₀W₀'s_levels": "The same sum, on ωB97X-D3(BJ)'s orbitals in that basis, with their binding energies from PySCF's G₀W₀ (density-fitted, by analytic continuation), and with no level moved. Each estimates a band of the photoelectron spectrum, without spin–orbit coupling, though beyond about 20 eV a real band often breaks up into satellites. Levels that DFT puts deeper than 40 eV only keep DFT's energies, and are marked so. A level's make-up is Löwdin's, in the free atoms' orbitals.", "dipole_and_polarisability": "ωB97M-V without its VV10 term, in PySCF, with all electrons in x2c-TZVPPall and diffuse functions. The polarisability is the electronic part alone, from the dipole in small static fields."}, "checks_against_measurements": ["On 1 measured peak cross section of a transition metal's compound, BEB on Hartree–Fock's levels is off by 0.30 Å² (2.0%), but that is too few to judge. BEB on G₀W₀'s levels is off by 9.7%.", "The rates, and the cross sections away from the peak, aren't checked.", "On 23 measured first photoelectron bands of transition metals' compounds (mostly closed shells), G₀W₀ is off by a mean of 0.25 eV (2.6%) and at most 0.7 eV, which passes the limit of 5% that was set beforehand. Their deeper levels aren't checked.", "On 16 measured polarisabilities (of hydrides, halides, three metallocenes and OsO4), ωB97M-V is off by a mean of 0.31 Å³ (3.6%), which passes the limit of 6% that was set beforehand, as do its trends. It had no case like this one, so this counts as unchecked."], "vertical_ionisation_energy_eV": {"ωB97M-V": 6.39, "PBE0-D3(BJ)": 6.14, "r²SCAN-D4": 6.17, "B2GP-PLYP-D3(BJ)": 6.25, "CCSD(T)": 6.47}, "Hartree–Fock_orbitals_[binding_eV,kinetic_eV,electrons]": [[6.2, 16.6, 2, "moved to the ionisation energy"], [9.7, 38.6, 2], [10.7, 30.9, 2], [12.7, 40.7, 2], [14.2, 33.4, 2], [14.5, 24.6, 4], [14.9, 27.4, 2], [16.5, 33.9, 2], [17.0, 26.0, 2], [17.3, 28.9, 2], [22.6, 40.1, 2], [24.5, 32.8, 2], [26.1, 36.7, 2], [32.1, 47.2, 2], [44.8, 43.4, 6], [81.6, 33.2, 2], [305.7, 436.0, 6], [422.8, 601.9, 2]], "BEB_cross_section_Å²": {"8 eV": 0.933, "10 eV": 2.0, "12 eV": 3.2, "15 eV": 4.98, "20 eV": 8.4, "30 eV": 12.9, "50 eV": 16.1, "70 eV": 16.5, "100 eV": 15.7, "200 eV": 12.1, "500 eV": 7.01, "1000 eV": 4.23}, "its_peak": {"eV": 66, "Å²": 16.5}, "BEB_rate_coefficient_for_Maxwellian_electrons_m³_per_s": {"kT = 2 eV": {"value": 2.3e-15, "with_the_methods'_highest_and_lowest_ionisation_energies": [2.2e-15, 2.7e-15]}, "kT = 3 eV": {"value": 9.9e-15, "with_the_methods'_highest_and_lowest_ionisation_energies": [9.5e-15, 1.1e-14]}, "kT = 5 eV": {"value": 3.9e-14, "with_the_methods'_highest_and_lowest_ionisation_energies": [3.8e-14, 4.2e-14]}, "kT = 10 eV": {"value": 1.5e-13, "with_the_methods'_highest_and_lowest_ionisation_energies": [1.4e-13, 1.5e-13]}}, "on_G₀W₀'s_levels": {"G₀W₀_levels_[binding_eV,kinetic_eV,electrons,make-up]": [[6.2, 18.4, 2, "56% Hf 6s, 37% Hf 5d"], [8.9, 39.5, 2, "63% N 2p"], [9.8, 31.5, 2, "68% C 2p"], [11.6, 42.0, 2, "41% N 2p, 23% C 2p"], [13.4, 33.7, 2, "52% C 2p, 33% H 1s"], [13.6, 25.1, 4, "56% C 2p, 37% H 1s"], [14.1, 28.0, 2, "59% C 2p, 38% H 1s"], [15.3, 35.1, 2, "47% C 2p, 29% N 2p"], [15.7, 26.4, 2, "52% C 2p, 25% H 1s"], [16.0, 28.9, 2, "48% C 2p, 23% H 1s"], [20.1, 41.1, 2, "32% H 1s, 23% C 2s"], [21.3, 33.5, 2, "51% C 2s, 40% H 1s"], [23.1, 38.0, 2, "48% C 2s, 31% H 1s"], [27.3, 47.9, 2, "41% N 2s, 27% C 2s"], [40.8, 43.4, 6, "98% Hf 5p", "DFT's"], [73.1, 33.7, 2, "98% Hf 5s", "DFT's"], [279.7, 435.5, 6, "99% C 1s", "DFT's"], [391.8, 601.4, 2, "100% N 1s", "DFT's"]], "BEB_cross_section_Å²": {"8 eV": 1.06, "10 eV": 2.3, "12 eV": 3.71, "15 eV": 5.92, "20 eV": 9.84, "30 eV": 14.8, "50 eV": 18.2, "70 eV": 18.5, "100 eV": 17.5, "200 eV": 13.5, "500 eV": 7.72, "1000 eV": 4.64}, "its_peak": {"eV": 64, "Å²": 18.6}, "BEB_rate_coefficient_for_Maxwellian_electrons_m³_per_s": {"kT = 2 eV": 2.7e-15, "kT = 3 eV": 1.2e-14, "kT = 5 eV": 4.6e-14, "kT = 10 eV": 1.7e-13}, "agreement": "Its first level, at 6.20 eV, is 2% below ωB97M-V's vertical ionisation energy without its spin–orbit shift. Its peak is 12% above that on Hartree–Fock's levels, and its rate at kT = 3 eV is 17% above theirs."}, "in_ωB97M-V": {"dipole_moment_D": 1.66, "mean_polarisability_Å³": 19.0}, "atoms_in_ωB97X-D3(BJ)_Å": "Hf 0.000 0.000 0.000; C -1.247 1.777 -0.231; H -2.150 1.596 0.392; H -0.873 2.787 0.004; H -1.580 1.778 -1.293; C 2.863 0.930 0.948; N 1.911 -0.100 0.581; C 2.459 -1.448 0.660; H 2.395 1.924 0.869; H 3.215 0.803 1.990; H 3.749 0.917 0.286; H 2.787 -1.698 1.686; H 3.316 -1.583 -0.025; H 1.694 -2.197 0.374", "run_times": ["ωB97X-D3(BJ) relaxations of a neutral species, with its vibrations, and its single points in four functionals and with spin–orbit coupling, and its ions at that structure, its Hartree–Fock orbitals and its dipole in small fields, in PySCF (14 atoms): 859 s on 8 vCPUs (AMD EPYC).", "a repeat of a neutral's Hartree–Fock orbitals, in PySCF (14 atoms): 7 s on 16 vCPUs (AMD EPYC).", "ωB97X-D3(BJ) single points of a neutral and its cation, with the neutral's Hartree–Fock orbitals and G0W0 levels, in PySCF (14 atoms): 68 s on 4 vCPUs (AMD EPYC)."]}